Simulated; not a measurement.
{"defect": "interstitial H", "place": "5.3 Å into the GaN from interface 1, the Ga face, (0001), of GaN under Al₀.₅Ga₀.₅N", "stack": "Al₀.₅Ga₀.₅N on GaN(0001)", "series": ["interstitial H in a stack of Al₀.₅Ga₀.₅N on GaN(0001), by its depth at interface 1, the Ga face, (0001), of GaN under Al₀.₅Ga₀.₅N"], "model": "The clean cell has 320 atoms and is 12.7 × 11.0 Å in the plane. It repeats 13 Å of GaN and 13 Å of Al₀.₅Ga₀.₅N, with no vacuum. The cell is a coherent (0001) superlattice of 13 Å of GaN and 13 Å of Al₀.₅Ga₀.₅N, with GaN's r²SCAN lattice constant in the plane (a = 3.184 Å). The Al₀.₅Ga₀.₅N is stretched by 1.3%. An alloy is ordered, so that each site's four neighbours have their sublattice's mean composition, and its band edges differ somewhat from a random one's. The stack has no carriers to screen its interfaces' polarisation charges, so each layer has a field, and there is no electron gas. It was built from the ideal lattices, and r²SCAN relaxed its atoms and its period.", "method": "Plane-wave PAW DFT in our DFT code, with waves that fade out about a cutoff of 510 eV and end at 561, the one k-point (¼, ¼, ¼) and 0.01 eV of Gaussian smearing. The meta-GGA r²SCAN and the screened hybrid HSE06 each relaxed all the atoms, at a fixed lattice. The learned potential PET-MAD, which knows no charge, relaxed 70 starts near this site and proposed 32 forms. Rough neutral single points, and then the relaxed states' orbitals, suggested which charges could be stable with the Fermi level between about -0.2 and 3.5 eV on HSE06's scale below. No charge past ±4 was tried, nor past ±2 in a cell that differs from the clean one only by an O atom or an added H. r²SCAN relaxed the likeliest forms, and some that were built by rule, with the charge +1, 0 or −1. In each charge that it held, it also relaxed any new form among the lowest two that another learned potential found from those forms and 32 or more distortions. That search had two rounds, whose starts and forms are counted together, repeats included. The second had more and other distortions, and handed up to twice as many forms to r²SCAN. HSE06 relaxed the lowest of them and further starts, with the charge +1, 0 or −1. Each charge's lowest state was then solved again, in every functional, with a free spin and a search for lower electronic states. A charge counts only if it stays at the defect. Its periodic images are removed by this study's own solution of Komsa and Pasquarello's model, with a Gaussian charge and a fitted dipole between layers of calculated permittivity, lined up at the far atoms. As a check, HSE06 relaxed each state again in a cell of twice the area, without that search. A layer's band edges are calculated apart, in the same functional on a k-mesh, and lined up by the potential at its inner atoms. They are the bulk material's, and lack a thin layer's confinement, though a monolayer's are those of the lone sheet. A crystal's have r²SCAN's shift from spin–orbit coupling, which nothing else has, and a glass's lie in the tails of its bands. No energy has vibrations or temperature.", "known_errors": "Against 10 measured levels of dangling bonds at Si and SiC under SiO₂, HSE06 was 0.58 eV off on average (28% of the gap). That failed our check, as it did no better between like cases than predicting no change. On Si its +1/0 levels were on average 0.31 eV too low (28%), and its 0/−1 levels 0.13 eV too high (12%). On SiC those of a C adatom over a second-layer C, which may not be the measured centre, were 2.01 eV too high (62%). Against 46 measured levels of main-group defects in bulk crystals, placed in the middle of such stacks' channels, HSE06 gave a value for 43, and was 0.13 eV off on average (7% of the gap). That missed our marks, but beat predicting no change between like cases. Against 24 measured levels of transition metals placed likewise, HSE06 was 0.18 eV off on average (13% of the gap). That passed our check. Against 7 measured valence offsets of heterojunctions, HSE06 was 0.12 eV off on average (23% of their size). That missed our marks, but beat predicting no change between like cases. HSE06's isotropic hyperfine couplings were a median of 22% from 9 measured ones. That missed our marks, but beat predicting no change between like cases. A 4×4 k-mesh moved r²SCAN's formation energies of seven defects by up to 0.03 eV (about 1%) in a stack on Si that is 12 Å wide, and a Si vacancy's by 0.18 eV (about 5%) in one of 11 Å. The search for forms had one round unless the method says two, and it can miss a lower one, above all in a glass. After one round, a harder search put some charge over 0.1 eV lower in r²SCAN in 18 of 70 random defects, by 0.55 eV on average (19% of those formation energies) and up to 1.3. After two, a third round did so in 8 of 50 others, by 0.47 eV on average (23% of those formation energies) and up to 1.0. A state with fewer than two unpaired electrons had our DFT code's light search for lower electronic states, and its standard one lowered none of 180 such states. In 139 defects, VASP's r²SCAN levels on the same structures differed by 0.02 eV on average (0.8% of the first layer's HSE06 gap).", "notes": ["In charge +1 it lies 5.4 Å into the GaN from interface 2, the N face, (000-1), of GaN against Al₀.₅Ga₀.₅N.", "At a level outside the gap of GaN, one of the two charges would in time give its carrier to those bands. It stays at the defect here, since this thin cell's gap is wider or its own atoms hold it."], "conventions": "Edges, levels and orbitals count from each functional's own valence edge of GaN, where that layer comes nearest to the defect. A formation energy has the Fermi level there, and exchanges atoms with H₂ molecules. Atoms keep their numbers in the clean stack. The near atoms' places count from the defect's centre, with z across the layers. Each is at its periodic image nearest that, so a bond may cross the cell's edge. An IAO charge is an atom's charge in our DFT code's intrinsic atomic orbitals. A distortion includes any shift of whole layers against each other, which so small a cell can exaggerate.", "band_edges_eV": {"HSE06": {"GaN": {"valence": 0.0, "conduction": 3.21}, "Al₀.₅Ga₀.₅N": {"valence": -0.46, "conduction": 3.69}}, "HISS": {"GaN": {"valence": 0.0, "conduction": 4.06}, "Al₀.₅Ga₀.₅N": {"valence": -0.51, "conduction": 4.55}}, "TASK": {"GaN": {"valence": 0.0, "conduction": 3.11}, "Al₀.₅Ga₀.₅N": {"valence": -0.48, "conduction": 3.69}}, "r²SCAN": {"GaN": {"valence": 0.0, "conduction": 2.36}, "Al₀.₅Ga₀.₅N": {"valence": -0.45, "conduction": 2.91}}, "G₀W₀ from HSE06, in the bulk crystal, on HSE06's scale, with no like correction to the defect's levels": {"known_error": "G₀W₀'s edges aren't shown to be better than the hybrids'. It has no vertex terms or vibrations, its gap of Si is 1.41 eV, or 26% over the 1.12 measured at room temperature, and a start from r²SCAN made seven crystals' gaps 6 to 15% narrower.", "GaN": {"valence": -0.8, "conduction": 3.11}, "Al₀.₅Ga₀.₅N": {"valence": -1.32, "conduction": 3.67}}}, "lowest held charges as the Fermi level rises through the gap of GaN": {"HSE06": ["+1", "−1"], "HISS": ["+1", "−1"], "TASK": ["+1", "−1"], "r²SCAN": ["+1", "−1"]}, "charge_transition_levels": [{"charges": "+1/0", "eV": {"HSE06": 3.79, "HISS": 4.35, "TASK": 3.47, "r²SCAN": 3.09}, "against GaN": {"over the conduction edge": ["HSE06", "HISS", "TASK", "r²SCAN"]}, "in_HSE06": {"both_charges_can_be_the_lowest": false, "mass_weighted_distortion_angstrom_root_u": 7.5, "note": "The two charges differ in their bonds, so the distortion and any relaxation energy include that rebonding, which may have a barrier.", "from the edges of GaN, eV": {"over_valence": 3.79, "under_conduction": -0.58}, "from the edges of Al₀.₅Ga₀.₅N, eV": {"over_valence": 4.25, "under_conduction": -0.1}, "at the fixed atoms of charge 0": {"vertical_level_eV": 0.04, "relaxation_energy_eV": 3.75}, "eV in a cell of twice the area": 3.77}}, {"charges": "+1/−1", "eV": {"HSE06": 2.91, "HISS": 3.39, "TASK": 2.48, "r²SCAN": 2.29}, "against GaN": {"in the gap": ["HSE06", "HISS", "TASK", "r²SCAN"]}, "in_HSE06": {"both_charges_can_be_the_lowest": true, "mass_weighted_distortion_angstrom_root_u": 7.7, "note": "The two charges differ in their bonds, so the distortion and any relaxation energy include that rebonding, which may have a barrier.", "from the edges of GaN, eV": {"over_valence": 2.91, "under_conduction": 0.3}, "from the edges of Al₀.₅Ga₀.₅N, eV": {"over_valence": 3.37, "under_conduction": 0.78}, "eV in a cell of twice the area": 2.9}}, {"charges": "0/−1", "eV": {"HSE06": 2.03, "HISS": 2.43, "TASK": 1.48, "r²SCAN": 1.5}, "against GaN": {"in the gap": ["HSE06", "HISS", "TASK", "r²SCAN"]}, "in_HSE06": {"both_charges_can_be_the_lowest": false, "mass_weighted_distortion_angstrom_root_u": 2.2, "from the edges of GaN, eV": {"over_valence": 2.03, "under_conduction": 1.18}, "from the edges of Al₀.₅Ga₀.₅N, eV": {"over_valence": 2.48, "under_conduction": 1.66}, "at the fixed atoms of charge 0": {"vertical_level_eV": 3.09, "relaxation_energy_eV": 1.06}, "at the fixed atoms of charge −1": {"vertical_level_eV": 1.14, "relaxation_energy_eV": 0.88}, "eV in a cell of twice the area": 2.03}}], "U = E(q+1) + E(q−1) − 2E(q), in eV, by q": {"0": {"HSE06": -1.76, "HISS": -1.92, "TASK": -1.98, "r²SCAN": -1.59}}, "charge_states": [{"charge": "+1", "formation_energy_eV": {"HSE06": -0.77, "HISS": -1.21, "r²SCAN": -0.16}, "in_HSE06": {"net_spin_moment_mu_B": 0, "atoms": [{"atom": "H321", "bonds_angstrom": {"N75": 1.005}, "iao_charge": 0.24}, {"atom": "Ga59", "bonds_angstrom": {"N48": 1.881, "N39": 1.882, "N35": 1.883}, "bond_angles_degrees": [119.5, 120.1, 120.1], "iao_charge": 0.86, "iao_charge_in_the_clean_stack": 0.86}, {"atom": "N75", "bonds_angstrom": {"H321": 1.005, "Ga96": 1.953, "Ga87": 1.953, "Ga83": 1.954}, "bond_angles_degrees": [103.0, 103.1, 104.1, 114.8, 114.8, 114.9], "iao_charge": -0.79, "iao_charge_in_the_clean_stack": -0.85}], "new_bonds_angstrom": {"N75–H321": 1.0}, "broken_bonds_angstrom": {"Ga59–N75": 2.97}, "largest_move_of_a_host_atom_angstrom": {"within 5 Å": 0.76, "beyond": 0.04}, "included_correction_for_periodic_images_eV": 0.08, "near_atoms_angstrom": {"Ga83": [1.59, 0.98, -0.83], "Ga92": [-1.59, 0.92, -0.89], "Ga96": [-0.06, -1.87, -0.83], "N108": [-1.59, 0.92, 1.06], "N99": [1.59, 0.93, 1.1], "N112": [-0.01, -1.85, 1.1], "N75": [1.59, -0.92, -1.28], "N79": [0.0, 1.83, -1.54], "N68": [-1.59, -0.92, -1.54], "Ga123": [1.59, -0.92, 1.72], "Ga127": [-0.01, 1.84, 1.72], "Ga116": [-1.6, -0.92, 1.72], "H321": [1.6, -0.91, -2.29], "Ga85": [-0.01, 3.68, -0.89], "Ga88": [-3.19, -1.84, -0.9], "N101": [0.0, 3.67, 1.06], "Ga87": [3.23, -1.87, -0.83], "N35": [1.59, 0.96, -4.18], "N48": [-0.04, -1.86, -4.19], "Ga59": [1.58, -0.92, -4.25], "N39": [3.22, -1.86, -4.18]}}, "change of HSE06's formation energy in a cell of twice the area, eV": 0.02, "higher_forms_without_the_electronic_search": {"r²SCAN": [{"eV_higher": 0.06, "net_spin_moment_mu_B": 0, "new_bonds_angstrom": {"Ga83–H321": 1.93, "N99–H321": 1.01}, "broken_bonds_angstrom": {"Ga83–N99": 2.94}}, {"eV_higher": 0.23, "net_spin_moment_mu_B": 0, "new_bonds_angstrom": {"N75–H321": 1.03}}, {"eV_higher": 0.33, "net_spin_moment_mu_B": 0, "new_bonds_angstrom": {"N35–H321": 1.03}}]}}, {"charge": "0", "formation_energy_eV": {"HSE06": 3.02, "HISS": 3.14, "r²SCAN": 2.93}, "in_HSE06": {"net_spin_moment_mu_B": 1, "atoms": [{"atom": "H321", "bonds_angstrom": {}, "iao_charge": 0.05}], "largest_move_of_a_host_atom_angstrom": {"within 5 Å": 0.03, "beyond": 0.01}, "hirshfeld_spins": {"H321": 0.36, "N99": 0.07, "N108": 0.06, "N112": 0.06}, "hyperfine_couplings_MHz": [{"atom": "H321", "isotope": "H-1", "isotropic": 1200.0, "principal_values": [1199.3, 1199.4, 1201.3]}, {"atom": "Ga83", "isotope": "Ga-69", "isotropic": -78.0, "principal_values": [-81.9, -81.6, -70.6]}, {"atom": "Ga96", "isotope": "Ga-69", "isotropic": -76.9, "principal_values": [-80.7, -80.5, -69.6]}, {"atom": "N99", "isotope": "N-14", "isotropic": 16.9, "principal_values": [13.6, 13.6, 23.7]}], "localised_orbitals": [{"eV": 0.23, "spin": "up", "filling": 1.0, "share_on_the_near_atoms": 0.75, "largest_shares": {"H321": 0.33, "N99": 0.08, "N108": 0.08, "N112": 0.08}}, {"eV": 2.95, "spin": "down", "filling": 0.0, "share_on_the_near_atoms": 0.8, "largest_shares": {"H321": 0.44}}], "included_correction_for_periodic_images_eV": 0.0, "near_atoms_angstrom": {"H321": [0.0, 0.0, 0.0], "Ga83": [1.58, 0.91, -0.91], "Ga96": [0.0, -1.83, -0.91], "Ga92": [-1.59, 0.91, -0.91], "N99": [1.61, 0.93, 1.07], "N108": [-1.61, 0.93, 1.07], "N112": [0.0, -1.86, 1.07], "N75": [1.61, -0.93, -1.56], "N79": [0.0, 1.86, -1.56], "N68": [-1.61, -0.93, -1.56], "Ga127": [0.0, 1.84, 1.7], "Ga123": [1.59, -0.92, 1.7], "Ga116": [-1.6, -0.92, 1.7], "Ga87": [3.19, -1.84, -0.91], "Ga85": [0.0, 3.68, -0.91], "Ga88": [-3.19, -1.84, -0.91], "N101": [0.0, 3.68, 1.06]}}, "change of HSE06's formation energy in a cell of twice the area, eV": 0.0}, {"charge": "−1", "formation_energy_eV": {"HSE06": 5.05, "HISS": 5.57, "r²SCAN": 4.43}, "in_HSE06": {"net_spin_moment_mu_B": 0, "atoms": [{"atom": "H321", "bonds_angstrom": {"Ga83": 1.832, "Ga96": 1.836, "Ga92": 1.838}, "bond_angles_degrees": [108.0, 108.1, 108.1], "iao_charge": -0.25}], "new_bonds_angstrom": {"Ga83–H321": 1.83, "Ga92–H321": 1.84, "Ga96–H321": 1.84}, "largest_move_of_a_host_atom_angstrom": {"within 5 Å": 0.13, "beyond": 0.03}, "localised_orbitals": [{"eV": 1.44, "spin": "both", "filling": 1.0, "share_on_the_near_atoms": 0.81, "largest_shares": {"H321": 0.36, "N68": 0.07, "N75": 0.07, "N79": 0.07}}], "included_correction_for_periodic_images_eV": 0.1, "near_atoms_angstrom": {"H321": [0.0, 0.0, -0.21], "Ga83": [1.48, 0.86, -0.87], "Ga96": [0.0, -1.71, -0.87], "Ga92": [-1.49, 0.86, -0.87], "N99": [1.63, 0.94, 1.12], "N108": [-1.64, 0.94, 1.12], "N112": [0.0, -1.89, 1.12], "Ga127": [0.0, 1.82, 1.69], "Ga123": [1.58, -0.91, 1.69], "Ga116": [-1.58, -0.91, 1.69], "N68": [-1.66, -0.96, -1.6], "N75": [1.66, -0.96, -1.6], "N79": [0.0, 1.92, -1.6], "Ga87": [3.2, -1.85, -0.92], "Ga88": [-3.2, -1.85, -0.91], "Ga85": [0.0, 3.7, -0.92], "N101": [0.0, 3.67, 1.06]}}, "change of HSE06's formation energy in a cell of twice the area, eV": 0.0, "higher_forms_without_the_electronic_search": {"r²SCAN": [{"eV_higher": 0.03, "net_spin_moment_mu_B": 0, "new_bonds_angstrom": {"Ga53–H321": 1.82, "Ga59–H321": 1.83, "Ga62–H321": 1.83}}, {"eV_higher": 0.07, "net_spin_moment_mu_B": 0, "new_bonds_angstrom": {"Ga52–H321": 1.83, "Ga53–H321": 1.83, "Ga61–H321": 1.83}}]}}], "agreement_of_the_functionals": {"formation_energies_of_one_sign": "3 of 3"}, "run_times": ["r²SCAN relaxation in our DFT code, 19 runs (320 to 321 atoms): 85 to 580 s each on 16 vCPUs (AMD EPYC, Intel Xeon).", "search of the defect's forms with the learned potential PET-MAD, 2 runs (321 atoms): 303 to 492 s each on 16 vCPUs (AMD EPYC, Intel Xeon).", "r²SCAN single point with a search for lower states in our DFT code, 4 runs (320 to 321 atoms): 108 to 159 s each on 32 vCPUs (AMD EPYC).", "r²SCAN rough single points on the proposed forms in our DFT code, 8 runs (321 atoms): 174 to 570 s each on 16 vCPUs (AMD EPYC, AMD EPYC 9755, Intel Xeon, Intel Xeon 6975P-C).", "r²SCAN relaxation in our DFT code, 6 runs (321 atoms): 105 to 564 s each on 32 vCPUs (AMD EPYC, Intel Xeon).", "relaxations with a learned potential, and not DFT, 6 runs (321 atoms): 8 to 17 s each on one shared H100.", "HSE06 relaxation in our DFT code, 4 runs (320 to 321 atoms): 232 to 465 s each on 32 vCPUs (AMD EPYC, Intel Xeon).", "HSE06 single point with a search for lower states in our DFT code (320 atoms): 49 s on one H200.", "HSE06 single point with a search for lower states in our DFT code, 6 runs (321 atoms): 49 to 62 s each on one H100.", "HISS single point with a search for lower states in our DFT code, 3 runs (321 atoms): 61 to 63 s each on one H100.", "HISS single point with a search for lower states in our DFT code (320 atoms): 75 s on one H200.", "TASK single point with a search for lower states in our DFT code, 3 runs (321 atoms): 15 to 19 s each on one H100.", "TASK single point with a search for lower states in our DFT code (320 atoms): 121 s on 32 vCPUs (AMD EPYC).", "HSE06 relaxation in our DFT code (640 atoms): 41 s on one H200.", "HSE06 relaxation in our DFT code, 3 runs (641 atoms): 45 to 79 s each on one H100."]}